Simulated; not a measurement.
{"formula": "V4O9", "space_group": "Pnma", "property": "lattice thermal conductivity", "of": {"temperature_K": 300}, "method": {"name": "harmonic phonons by finite displacements in r²SCAN+U", "program": "Our DFT code for the forces and phonopy 4.13 for the interpolation, with our own scripts for the force constants and sums", "known_error": "In our tests of r²SCAN, 11 of 136 crystals with a measured structure had an imaginary mode, and in 7 crystals whose lowest mode was at 20i to 73i cm⁻¹, VASP's lay within 9 cm⁻¹ of it."}, "notes": ["The electrons are smeared by 0.15 eV, which weakens any anomaly that comes from the Fermi surface.", "r²SCAN can invent an imaginary mode in a magnetic metal: in our test it gave a stable ferromagnet (hcp Co) a large one, in two programs.", "The k-points can move a metal's low modes far: in our tests a denser mesh raised one by half in one metal, and made a large imaginary one real in another.", "The spectrum is that of this magnetic state, and weak moments that the real metal lacks could hide an instability.", "Wavevectors q are in the reciprocal axes of the conventional cell.", "The remaining notes are on the crystal's structure and ground state.", "r²SCAN+U can choose the wrong magnetic order, or give one to a crystal that really has none.", "A U can give moments to a compound with one d electron that really has none, as it does the metal SrVO₃, and VO₂, whose ions really pair."], "caution": "Some of these results are doubtful; see the notes after them.", "values": {"conductivity_W_per_m_K": null}, "structure": {"cell": {"a": 17.733, "b": 3.624, "c": 9.4}, "sites": [["V", "4c", 0.0068, 0.25, 0.2292], ["V", "4c", 0.1838, 0.25, 0.0447], ["V", "4c", 0.3335, 0.25, 0.2952], ["V", "4c", 0.4194, 0.25, 0.96], ["O", "4c", 0.051, 0.25, 0.4501], ["O", "4c", 0.1073, 0.25, 0.1423], ["O", "4c", 0.1557, 0.25, 0.8427], ["O", "4c", 0.2609, 0.25, 0.1852], ["O", "4c", 0.2978, 0.25, 0.4875], ["O", "4c", 0.3337, 0.25, 0.9147], ["O", "4c", 0.4116, 0.25, 0.1565], ["O", "4c", 0.4541, 0.25, 0.4089], ["O", "4c", 0.476, 0.25, 0.7762]], "relaxed_in": "r²SCAN+U (U = 1 eV on V)", "starting_structure": "a measured one from the Crystallography Open Database"}, "ground_state": {"method": "r²SCAN+U", "program": "our DFT code", "energy_above_hull_meV_per_atom": 9, "magnetic_order": "ferromagnetic", "kind_of_order_is_decided_in_this_method": false}, "notes_on_the_results": {"notes": ["No conductivity was calculated, since the Boltzmann equation needs every phonon to be real.", "The imaginary modes weren't calculated again with more k-points, although too few can make one where the bands are steep.", "There are imaginary modes at 4 of the 8 wavevectors that were calculated. The lowest calculated mode is 674i cm⁻¹ at q = (0, 1/2, 0). It has 91% of its kinetic energy on O. O moves furthest. So the crystal, as calculated, would distort at 0 K. But the noise in the force constants is put at 0.14 eV/Å², far above the usual. With a Hubbard U that can mean that the slightest shifts rearrange the electrons, so that the forces aren't proportional to them. The size of that frequency then means little.", "With a Hubbard U, so large an imaginary mode, beside unusually noisy force constants, probably means that the electrons' calculated state is itself unstable, or nearly so, to an order of charges or orbitals that its cell or symmetry leaves out. It then doesn't show that the real crystal distorts. So none of its frequencies counts as a value.", "The remaining notes are on the crystal's structure and ground state.", "Started from a learned potential's guess instead, DFT relaxes the crystal into another form, with space group Pnma and 11.75 Å³ per atom, which is 3 meV per atom lower.", "The magnetic order is undecided, since the lowest states are too close to rank with confidence.", "The crystal comes out as a metal with its U, which suits insulators: a U favours moments, and an order of charges or orbitals that would open a gap can be missed."]}, "run_times": {"this_property": ["Our DFT code, r²SCAN+U single point, 211 runs (spin-polarised): from 73 s (52 atoms, 80 k-points) to 16 min (104 atoms, 40 k-points) on 16 vCPUs, summing to 22 h.", "phonopy, phonon spectrum and thermal properties from given force constants (52 atoms): 6 s on 4 vCPUs (AMD EPYC).", "phonopy, phonon density of states from given force constants (52 atoms): 3 s on 4 vCPUs (AMD EPYC).", "Together these used 345 vCPU-hours."]}}